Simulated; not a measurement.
{"formula": "K6CdTe4", "space_group": "P6_3mc", "property": "spin–orbit splittings at the band edges", "method": {"name": "r²SCAN with spin–orbit coupling", "program": "dft", "known_error": "In our tests on 11 semiconductors with no atom heavier than tellurium, r²SCAN's split-off energies were typically 5% under the measured ones (in Carrier and Wei, arXiv:cond-mat/0403409), while its gaps are usually too narrow, and its spin splittings have had only one test against measurement (Sakano et al., arXiv:1205.3005)."}, "notes": ["The bands, and so the gap, were made self-consistent with spin–orbit coupling, with no atom moved.", "Coordinates of k are in the reciprocal axes of the conventional cell.", "The remaining notes are on the crystal's structure and ground state.", "The gap in r²SCAN+rVV10 is typically 20 to 30% too narrow, by our tests.", "With spin–orbit coupling a gap in r²SCAN+rVV10 is usually too narrow, so it needn't be nearer the real one than the gap without."], "caution": "Some of these results are doubtful; see the notes after them.", "structure": {"cell": {"a": 11.068, "c": 8.156}, "sites": [["K", "6c", 0.1499, 0.8501, 0], ["K", "6c", 0.4788, 0.5212, 0.3098], ["Cd", "2b", "1/3", "2/3", 0.6856], ["Te", "2b", "1/3", "2/3", 0.0381], ["Te", "6c", 0.1906, 0.8094, 0.5815]], "relaxed_in": "r²SCAN+rVV10", "starting_structure": "a calculated one from the Materials Project"}, "values": {"r²SCAN_gap_without_the_coupling_eV": 2.03, "r²SCAN_gap_with_the_coupling_eV": 1.88, "valence_top_at": "near k = (0.04, 0, 0)", "conduction_bottom_at": "Γ", "valence_spin_splitting_meV": 8, "valence_spin_splitting_coefficient_α_eV_Å": 0.14, "conduction_spin_splitting_meV": 0, "conduction_spin_splitting_coefficient_α_eV_Å": "under 0.05"}, "measured": ["Measured: band gap 2.51 eV (powder, optical)."], "ground_state": {"method": "r²SCAN+rVV10", "program": "dft", "energy_above_hull_meV_per_atom": 0, "magnetic_order": "none"}, "notes_on_the_results": {"notes": ["Without the coupling, the valence edge at Γ has three levels within 288 meV. With it, the second pair of levels there lies 223 meV lower than the first, and the third 407 meV lower. The closest fit to one threefold level has a split-off energy of 222 meV. That doesn't count as a value, since without the coupling another level lies only 126 meV beyond them, and may be among those pairs.", "Without the coupling, the conduction edge isn't a threefold level that lies clear of the other bands, so it gets no split-off energy.", "Spins at the valence edge: the band's two branches lie 7.7 meV apart. The edge lies 0.027 Å⁻¹ from Γ, where time reversal makes them meet, and 2.0 meV higher than the band there. Near Γ they part by 2αk, with a linear coefficient α of 0.14 eV Å across [0 0 1] and next to nothing along it. The spins circle round the point at right angles to k, in Rashba's pattern. Their component along any one axis makes up at most 50% of their squared length, with each direction of k weighted by its splitting squared. Rashba's pattern makes up 100% of the spins' squared length, with the same weights.", "Spins at the conduction edge: the band's two branches lie within 1 meV of each other. Near Γ they have no splitting that is linear in k, or one with a coefficient under 0.05 eV Å.", "The remaining notes are on the crystal's structure and ground state.", "The ground state's band edges weren't searched for again with spin–orbit coupling, so its gap with that may be too wide."]}, "run_times": {"this_property": ["r²SCAN single point, 2 runs (22 atoms): 23 s (12 k-points) and 51 s (80 k-points) on 4 vCPUs (AMD EPYC).", "r²SCAN single point with band energies (22 atoms, 12 k-points, bands at 28 k-points): 22 s on 16 vCPUs (AMD EPYC).", "r²SCAN single point with band energies (22 atoms, 12 k-points, bands at 3 k-points): 22 s on 4 vCPUs (AMD EPYC).", "r²SCAN+SOC single point with band energies (22 atoms, 12 k-points, with a search for the band edges over many further k-points): 2.5 min on 16 vCPUs (AMD EPYC).", "Together these used 52 vCPU-minutes."]}}